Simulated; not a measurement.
{"formula": "HfTe3O8", "space_group": "Ia-3", "property": "core-level shift in X-ray photoemission", "of": {"line": "Hf 4f", "reference": "hafnium, in space group 194"}, "method": {"name": "r²SCAN without spin–orbit coupling, with a core electron taken out of one atom in a supercell of 48 atoms, and the valence electrons relaxed (ΔSCF). Our own script subtracts the reference crystal's result", "program": "VASP 6.6.1, with our DFT code and pydefect 0.10.1 for a charged supercell's images", "known_error": "In our tests on 16 lines of oxides with a gap, 11 shifts were 0.4 to 1.5 eV above the measured ones, by 1.1 on average, and the others, which were Ti's and those of the narrow-gap Bi₂O₂Se, were up to 0.8 below them."}, "notes": ["The hole leaves the supercell charged. The screening part includes a correction of +0.54 eV for its periodic images, with the electrons' permittivity of 4.3 that our DFT code gives in r²SCAN.", "Counted from the valence band's top, as the known error's measurements of such crystals are too, a shift tells as much of that top as of the atom's charge. Counted from the Fermi level, as most spectra are, the line would lie higher by up to that top's real distance from the conduction band. The top is r²SCAN's, whose error differs between kinds of state, so a small shift between two crystals with unlike tops may be the functional's.", "A positive shift is a higher binding energy than the reference's. The initial-state part is from the level's depth in the ground state, and the screening part is positive where the hole is screened less well than in the reference. Satellites, vibrations and surfaces are left out.", "The level's depth is from the crystal's own cell, and the screening part from two runs of the supercell with the same settings, with the hole and without. There the hole's atom is a species of its own, and the others may have softer PAW files.", "The reference was calculated at its measured structure.", "The remaining notes are on the crystal's structure and ground state.", "The gap in r²SCAN is typically 20 to 30% too narrow, by our tests.", "With spin–orbit coupling a gap in r²SCAN is usually too narrow, so it needn't be nearer the real one than the gap without."], "caution": "The crystal's structure or ground state is in some doubt; see the notes after the results.", "values": {"binding_energy_from_the_valence_band_top_eV": 14.22, "binding_energy_shift_eV": 0.02, "initial_state_part_eV": -1.96, "screening_part_eV": 1.97, "counted_from": "the valence band's top", "reference_counted_from": "the Fermi level"}, "structure": {"cell": {"a": 11.356}, "sites": [["Hf", "8a", 0, 0, 0], ["Te", "24d", 0.203, 0, 0.25], ["O", "16c", 0.1671, 0.1671, 0.1671], ["O", "48e", 0.0635, 0.139, 0.5989]], "relaxed_in": "r²SCAN", "starting_structure": "a measured one from the Crystallography Open Database"}, "ground_state": {"method": "r²SCAN", "program": "our DFT code", "energy_above_hull_meV_per_atom": 0, "magnetic_order": "none"}, "notes_on_the_results": {"notes": ["The remaining notes are on the crystal's structure and ground state.", "The ground state's band edges weren't searched for again with spin–orbit coupling, so its gap with that may be too wide."]}, "run_times": {"this_property": ["Our DFT code, r²SCAN DFPT permittivity and Born charges with their ground state (48 atoms, 3×3×3 k-mesh, further k-points of its own for the field's response): 27 s on 16 vCPUs (AMD EPYC).", "pydefect, image-charge correction: 2 s on 4 vCPUs (AMD EPYC).", "Its runs, timed or not, include those on its reference."]}}